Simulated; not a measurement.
{"formula": "Mn2AgZn9", "space_group": "P4/mmm", "property": "altermagnetism and spin splitting", "method": {"name": "r²SCAN", "program": "dft", "known_error": "Its classing of a given order agreed with a second analysis for all 137 antiferromagnets in our tests, so it is as sure as the calculated order and structure."}, "notes": ["The remaining notes are on the crystal's structure and ground state.", "r²SCAN can give a metal moments that are too large, or that the real one lacks, and can choose the wrong order."], "caution": "The crystal's structure or ground state is in some doubt; see the notes after the results.", "values": {"is_altermagnet": false, "largest_spin_moment_within_a_sphere_μB": 3.58}, "structure": {"cell": {"a": 3.849, "c": 11.517}, "sites": [["Mn", "2g", 0, 0, 0.3388], ["Ag", "1a", 0, 0, 0], ["Zn", "1c", 0.5, 0.5, 0], ["Zn", "2e", 0, 0.5, 0.5], ["Zn", "2h", 0.5, 0.5, 0.3306], ["Zn", "4i", 0, 0.5, 0.1735]], "relaxed_in": "r²SCAN", "starting_structure": "a calculated one from the Alexandria database"}, "ground_state": {"method": "r²SCAN", "program": "dft", "energy_above_hull_meV_per_atom": 15, "magnetic_order": "antiferromagnetic"}, "notes_on_the_results": {"notes": ["In the calculated order, spins are parallel out to 3.71 Å, and opposed in all of the Mn–Mn pairs at 3.85 Å and in all at 5.35 Å. The real crystal's pattern can be another.", "It isn't an altermagnet, since a translation takes one spin's atoms to the other's, which makes the two spins' bands the same at every k-point. None of the orders that were searched is one.", "The remaining notes are on the crystal's structure and ground state.", "Against the structure on which the magnetic orders were first compared, the lowest one's relaxation strains the crystal by up to 3.3%."]}}